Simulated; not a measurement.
{"series": "A metal's adatom takes a ligand from the terrace and desorbs (the metal and its face: Mo on Mo(110); the element that it takes: F; the atoms of that element that it already has: 3; the atoms of that element on the cell's terrace: 1)", "what_changes": "its other ligands, which are O atoms", "about": "These values are gathered from the members' own records, and the series may have further members that aren't given here. A pair of members is compared in the methods that have both. The methods disagree on it if two put it in opposite orders, each by more than any stated margin, and it's otherwise too close to tell if one is within that margin. Signs are counted likewise. A percentage is null where the mean size is within the margin. Agreement between methods doesn't show that they're right.", "quantities": [{"quantity": "the reaction energy of the ligand's uptake, to the lowest adsorbed product found, in eV", "methods_and_checks": ["Plane-wave PAW DFT on slabs in the DFT code, with no zero-point terms. A learned potential proposed the structures, r²SCAN+rVV10 converged them, and any other method is a single point on those. This sort of step hasn't been checked against measurements. In a related check of 14 measured bonds of H, O, Cl and I atoms to metals, r²SCAN+rVV10 overbound by a mean 12% (28% in the four with a halogen), where RPBE erred by 5%. RPBE has no dispersion term, so can put a state that dispersion binds, as it does a large adsorbed molecule, far too high. The methods' agreement is therefore also counted without it."], "members": [{"member": "0", "note": "Its own record lists a doubt. It counts from a form of the surface 0.45 eV below the prepared one.", "r²SCAN+rVV10": 0.13, "rev-vdW-DF2": 0.17, "RPBE": 0.3}, {"member": "1", "note": "Its own record lists a doubt. It counts from a form of the surface 0.12 eV below the prepared one. One of its adsorbed product's ligands still sits in a hollow of the terrace.", "r²SCAN+rVV10": 0.68, "rev-vdW-DF2": 0.62, "RPBE": 0.65}], "agreement": {"margin": 0.03, "all methods but RPBE": {"on_each_member's_sign": {"agree": 2, "disagree": 0}, "on_each_pair's_order": {"agree": 1, "disagree": 0}}, "all methods": {"on_each_member's_sign": {"agree": 2, "disagree": 0}, "on_each_pair's_order": {"agree": 1, "disagree": 0}}, "rev-vdW-DF2 against r²SCAN+rVV10": {"on_each_member's_sign": {"agree": 2, "disagree": 0}, "on_each_pair's_order": {"agree": 1, "disagree": 0}, "mean_difference": -0.01, "mean_absolute_difference_as_percent_of_the_mean_size": 12.3, "mean_absolute_difference_in_changes_between_members_as_percent_of_their_mean_size": 18.2}, "RPBE against r²SCAN+rVV10": {"on_each_member's_sign": {"agree": 2, "disagree": 0}, "on_each_pair's_order": {"agree": 1, "disagree": 0}, "mean_difference": 0.07, "mean_absolute_difference_as_percent_of_the_mean_size": 24.7, "mean_absolute_difference_in_changes_between_members_as_percent_of_their_mean_size": 36.4}}}, {"quantity": "the desorption energy of the lowest adsorbed product found, in eV", "methods_and_checks": ["Plane-wave PAW DFT on slabs in the DFT code, with no zero-point terms. A learned potential proposed the structures, r²SCAN+rVV10 converged them, and any other method is a single point on those. This sort of step hasn't been checked against measurements. In a related check of 14 measured bonds of H, O, Cl and I atoms to metals, r²SCAN+rVV10 overbound by a mean 12% (28% in the four with a halogen), where RPBE erred by 5%. RPBE has no dispersion term, so can put a state that dispersion binds, as it does a large adsorbed molecule, far too high. The methods' agreement is therefore also counted without it."], "members": [{"member": "0", "note": "Its own record lists a doubt.", "r²SCAN+rVV10": 4.53, "rev-vdW-DF2": 4.32, "RPBE": 2.74}, {"member": "1", "note": "Its own record lists a doubt. One of its adsorbed product's ligands still sits in a hollow of the terrace.", "r²SCAN+rVV10": 4.19, "rev-vdW-DF2": 3.61, "RPBE": 1.99}], "agreement": {"margin": 0.03, "all methods but RPBE": {"on_each_member's_sign": {"agree": 2, "disagree": 0}, "on_each_pair's_order": {"agree": 1, "disagree": 0}}, "all methods": {"on_each_member's_sign": {"agree": 2, "disagree": 0}, "on_each_pair's_order": {"agree": 1, "disagree": 0}}, "rev-vdW-DF2 against r²SCAN+rVV10": {"on_each_member's_sign": {"agree": 2, "disagree": 0}, "on_each_pair's_order": {"agree": 1, "disagree": 0}, "mean_difference": -0.395, "mean_absolute_difference_as_percent_of_the_mean_size": 9.1, "mean_absolute_difference_in_changes_between_members_as_percent_of_their_mean_size": 108.8}, "RPBE against r²SCAN+rVV10": {"on_each_member's_sign": {"agree": 2, "disagree": 0}, "on_each_pair's_order": {"agree": 1, "disagree": 0}, "mean_difference": -2.0, "mean_absolute_difference_as_percent_of_the_mean_size": 45.8, "mean_absolute_difference_in_changes_between_members_as_percent_of_their_mean_size": 120.6}}}, {"quantity": "the reaction energy, to the product in the gas, in eV", "methods_and_checks": ["Plane-wave PAW DFT on slabs in the DFT code, with no zero-point terms. A learned potential proposed the structures, r²SCAN+rVV10 converged them, and any other method is a single point on those. This sort of step hasn't been checked against measurements. In a related check of 14 measured bonds of H, O, Cl and I atoms to metals, r²SCAN+rVV10 overbound by a mean 12% (28% in the four with a halogen), where RPBE erred by 5%. RPBE has no dispersion term, so can put a state that dispersion binds, as it does a large adsorbed molecule, far too high. The methods' agreement is therefore also counted without it."], "members": [{"member": "0", "note": "Its own record lists a doubt. It counts from a form of the surface 0.45 eV below the prepared one.", "r²SCAN+rVV10": 4.66, "rev-vdW-DF2": 4.5, "RPBE": 3.04}, {"member": "1", "note": "Its own record lists a doubt. It counts from a form of the surface 0.12 eV below the prepared one. One of its adsorbed product's ligands still sits in a hollow of the terrace.", "r²SCAN+rVV10": 4.87, "rev-vdW-DF2": 4.23, "RPBE": 2.64}], "agreement": {"margin": 0.03, "all methods but RPBE": {"on_each_member's_sign": {"agree": 2, "disagree": 0}, "on_each_pair's_order": {"agree": 0, "disagree": 1}}, "all methods": {"on_each_member's_sign": {"agree": 2, "disagree": 0}, "on_each_pair's_order": {"agree": 0, "disagree": 1}}, "rev-vdW-DF2 against r²SCAN+rVV10": {"on_each_member's_sign": {"agree": 2, "disagree": 0}, "on_each_pair's_order": {"agree": 0, "disagree": 1}, "mean_difference": -0.4, "mean_absolute_difference_as_percent_of_the_mean_size": 8.4, "mean_absolute_difference_in_changes_between_members_as_percent_of_their_mean_size": 228.6}, "RPBE against r²SCAN+rVV10": {"on_each_member's_sign": {"agree": 2, "disagree": 0}, "on_each_pair's_order": {"agree": 0, "disagree": 1}, "mean_difference": -1.93, "mean_absolute_difference_as_percent_of_the_mean_size": 40.4, "mean_absolute_difference_in_changes_between_members_as_percent_of_their_mean_size": 290.5}}}]}